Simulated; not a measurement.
{"formula": "MgCdTeSe", "space_group": "R3m", "property": "band gap", "method": {"name": "HSE06, without phonons or spin–orbit coupling, but for the values that name the coupling", "program": "dft", "known_error": "In our tests on 150 semiconductors to which it gave 1 to 4 eV, HSE06 missed the measured gap by 0.3 eV on average, and was up to about 1 eV too narrow in ionic ones."}, "notes": ["The change that spin–orbit coupling makes to the gap is from HSE06 made self-consistent with it.", "In our tests on 16 gaps under 4 eV, HSE06 with the coupling was 0.2 eV narrower than measured on average, and it can be 1 eV narrower in an ionic crystal."], "values": {"band_gap_eV": 1.83, "gap_type": "direct", "valence_top_at": "Γ", "conduction_bottom_at": "Γ", "least_direct_gap_eV": 1.83, "band_gap_with_spin_orbit_eV": 1.53, "least_direct_gap_with_spin_orbit_eV": 1.53}, "structure": {"cell": {"a": 4.409, "c": 21.656}, "sites": [["Mg", "3a", 0, 0, 0], ["Cd", "3a", 0, 0, 0.4864], ["Te", "3a", 0, 0, 0.8709], ["Se", "3a", 0, 0, 0.364]], "relaxed_in": "r²SCAN+rVV10", "starting_structure": "a calculated one from the Alexandria database"}, "ground_state": {"method": "r²SCAN+rVV10", "program": "dft", "energy_above_hull_meV_per_atom": 72, "band_gap_eV": 1.5, "band_gap_with_spin_orbit_eV": 1.24, "magnetic_order": "none"}, "run_times": {"this_property": ["HSE06 single point with band energies (4 atoms, 108 k-points, bands at 1 k-point): 10 s on 16 vCPUs (AMD EPYC).", "HSE06 single point (4 atoms, 32 k-points): 6 s on 16 vCPUs (AMD EPYC).", "HSE06+SOC single point (4 atoms, 32 k-points): 20 s on 16 vCPUs (AMD EPYC).", "Together these used 9.6 vCPU-minutes."]}}